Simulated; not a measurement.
{"material": "amorphous Mg₀.₇P₀.₃O₁.₄₅ on 4H-SiC", "family": "amorphous insulators on GaN and silicon carbide", "design": {"channel": "4H-SiC", "host": "Mg", "guest": "P", "share": 0.3, "nitrogen": 0}, "what": "one periodic stack of amorphous Mg₀.₇P₀.₃O₁.₄₅ and 4H-SiC(0001), with two interfaces", "formula": "Mg32C120H24O79P14Si120", "method": "Quenched from the melt with the learned potential PET-MAD, and partly relaxed in r²SCAN with the channel's inner planes held. The barriers use this stack's line-up, HSE06 edges for the channel, and dielectric-dependent PBE0 edges for the vibrating glass. The channel is two mirrored halves, whose backs are capped with hydrogen and face each other across a gap.", "check_against_measurements": {"summary": "Barriers for holes were compared with 18 photoemission values from three groups, mostly of simple oxides on GaN. A change of insulator within one group's values was 0.63 eV off, against 1.03 eV for predicting no change, but among the metal oxides alone it was hardly better than predicting no change. Barriers for electrons failed the same check (1.6 eV off, no better than no change), and oxynitrides, the interface's own dipole and the other properties are unchecked.", "properties": {"barrier for holes": {"bar": "missed, with an error in a change of 0.63 eV, where 0.5 was allowed and predicting no change gives 1.03", "least_change_taken_as_resolved": "0.65 eV"}}, "failed": {"barrier for electrons": "an error in a change of 1.63 eV, against a bar of 0.50 and 1.60 for predicting no change"}}, "known_limit": "Against 12 measured cases on GaN and SiC, ten of this method's conduction edges were within about 0.8 eV, as often high as low. MgO's was about 3 eV too low, and that of an oxide of Al and Ti 1.5 eV too high. So a change in the barrier for electrons between insulators was no better than predicting none.", "caveats": ["By our own rule, a cell is partly crystallised if its cations' strongest Bragg peak is over half a perfect crystal's. Glassy ones have 0.15 to 0.4 of it, and some lie between.", "The hybrid's gaps of these glasses can miss those of real films by about 2 eV either way. Silica's is 9.9 eV against a measured 8.9 (Afanas'ev and Stesmans, 2000), and MgO's barriers on GaN are 2.3 eV for holes and 0.1 for electrons, against a measured 1.2 and 2.8 (Supardan and colleagues, 2019)."], "why_null": "On GaN, this method put the conduction edge about 3 eV too low for MgO, and 1.5 eV too high for an oxide of Al and Ti, so it gives no barrier for electrons for insulators like those.", "quench_ps": 14.1, "partly_crystallised": false, "strongest_bragg_peak_of_the_cations": 0.219, "barriers_ev": {"electrons": null, "holes": 2.876}, "r2scan_gap_at_one_k_point_ev": 1.732, "largest_force_left_ev_angstrom": 0.089, "structure_from_learned_potential": {"lattice_angstrom": [[9.228, 5.328, 0.0], [-9.228, 5.328, 0.0], [0.0, 0.0, 46.12]], "sites_fractional": [["Si", 0.9966, 0.5037, 0.5947], ["Si", 0.1678, 0.8409, 0.5951], ["Si", 0.0011, 0.0049, 0.5957], ["Si", 0.1653, 0.338, 0.595], ["Si", 0.3359, 0.6744, 0.5953], ["Si", 0.3318, 0.1701, 0.5955], ["Si", 0.5002, 0.503, 0.5921], ["Si", 0.6672, 0.8358, 0.5932], ["Si", 0.499, 0.0049, 0.5959], ["Si", 0.6642, 0.3365, 0.5946], ["Si", 0.8313, 0.6696, 0.5912], ["Si", 0.8336, 0.1742, 0.5966], ["C", 0.1665, 0.671, 0.5815], ["C", 0.3334, 0.0044, 0.5807], ["C", 0.166, 0.1709, 0.5812], ["C", 0.3336, 0.5047, 0.5814], ["C", 0.502, 0.8383, 0.5814], ["C", 0.4981, 0.336, 0.5805], ["C", 0.666, 0.6699, 0.579], ["C", 0.8333, 0.0046, 0.5822], ["C", 0.6667, 0.17, 0.5814], ["C", 0.8316, 0.5033, 0.5804], ["C", 0.9988, 0.8369, 0.5809], ["C", 0.9991, 0.3379, 0.5809], ["Si", 0.1668, 0.6674, 0.5402], ["Si", 0.3335, 0.0008, 0.54], ["Si", 0.1665, 0.1673, 0.5401], ["Si", 0.3328, 0.5004, 0.5398], ["Si", 0.5002, 0.8345, 0.5399], ["Si", 0.4992, 0.333, 0.5396], ["Si", 0.6665, 0.6672, 0.5385], ["Si", 0.8335, 0.0014, 0.5403], ["Si", 0.6667, 0.167, 0.5403], ["Si", 0.8332, 0.5001, 0.5394], ["Si", 0.0003, 0.8343, 0.5396], ["Si", 0.9996, 0.3339, 0.5401], ["C", 0.1667, 0.5, 0.5261], ["C", 0.3333, 0.8333, 0.5261], ["C", 0.1667, 1.0, 0.5261], ["C", 0.3333, 0.3333, 0.5261], ["C", 0.5, 0.6667, 0.5261], ["C", 0.5, 0.1667, 0.5261], ["C", 0.6667, 0.5, 0.5261], ["C", 0.8333, 0.8333, 0.5261], ["C", 0.6667, 1.0, 0.5261], ["C", 0.8333, 0.3333, 0.5261], ["C", 0.0, 0.6667, 0.5261], ["C", 0.0, 0.1667, 0.5261], ["Si", 0.1667, 0.5, 0.485], ["Si", 0.3333, 0.8333, 0.485], ["Si", 0.1667, 1.0, 0.485], ["Si", 0.3333, 0.3333, 0.485], ["Si", 0.5, 0.6667, 0.485], ["Si", 0.5, 0.1667, 0.485], ["Si", 0.6667, 0.5, 0.485], ["Si", 0.8333, 0.8333, 0.485], ["Si", 0.6667, 1.0, 0.485], ["Si", 0.8333, 0.3333, 0.485], ["Si", 0.0, 0.6667, 0.485], ["Si", 0.0, 0.1667, 0.485], ["C", 0.1667, 0.6667, 0.4713], ["C", 0.3333, 0.0, 0.4713], ["C", 0.1667, 0.1667, 0.4713], ["C", 0.3333, 0.5, 0.4713], ["C", 0.5, 0.8333, 0.4713], ["C", 0.5, 0.3333, 0.4713], ["C", 0.6667, 0.6667, 0.4713], ["C", 0.8333, 0.0, 0.4713], ["C", 0.6667, 0.1667, 0.4713], ["C", 0.8333, 0.5, 0.4713], ["C", 0.0, 0.8333, 0.4713], ["C", 0.0, 0.3333, 0.4713], ["Si", 0.1667, 0.6667, 0.4304], ["Si", 0.3333, 0.0, 0.4304], ["Si", 0.1667, 0.1667, 0.4304], ["Si", 0.3333, 0.5, 0.4304], ["Si", 0.5, 0.8333, 0.4304], ["Si", 0.5, 0.3333, 0.4304], ["Si", 0.6667, 0.6667, 0.4304], ["Si", 0.8333, 0.0, 0.4304], ["Si", 0.6667, 0.1667, 0.4304], ["Si", 0.8333, 0.5, 0.4304], ["Si", 0.0, 0.8333, 0.4304], ["Si", 0.0, 0.3333, 0.4304], ["C", 1.0, 0.5, 0.4169], ["C", 0.1667, 0.8333, 0.4169], ["C", 0.0, 0.0, 0.4169], ["C", 0.1667, 0.3333, 0.4169], ["C", 0.3333, 0.6667, 0.4169], ["C", 0.3333, 0.1667, 0.4169], ["C", 0.5, 0.5, 0.4169], ["C", 0.6667, 0.8333, 0.4169], ["C", 0.5, 1.0, 0.4169], ["C", 0.6667, 0.3333, 0.4169], ["C", 0.8333, 0.6667, 0.4169], ["C", 0.8333, 0.1667, 0.4169], ["Si", 1.0, 0.5, 0.3758], ["Si", 0.1667, 0.8333, 0.3758], ["Si", 0.0, 0.0, 0.3758], ["Si", 0.1667, 0.3333, 0.3758], ["Si", 0.3333, 0.6667, 0.3758], ["Si", 0.3333, 0.1667, 0.3758], ["Si", 0.5, 0.5, 0.3758], ["Si", 0.6667, 0.8333, 0.3758], ["Si", 0.5, 1.0, 0.3758], ["Si", 0.6667, 0.3333, 0.3758], ["Si", 0.8333, 0.6667, 0.3758], ["Si", 0.8333, 0.1667, 0.3758], ["C", 0.1667, 0.6667, 0.3621], ["C", 0.3333, 0.0, 0.3621], ["C", 0.1667, 0.1667, 0.3621], ["C", 0.3333, 0.5, 0.3621], ["C", 0.5, 0.8333, 0.3621], ["C", 0.5, 0.3333, 0.3621], ["C", 0.6667, 0.6667, 0.3621], ["C", 0.8333, 0.0, 0.3621], ["C", 0.6667, 0.1667, 0.3621], ["C", 0.8333, 0.5, 0.3621], ["C", 0.0, 0.8333, 0.3621], ["C", 0.0, 0.3333, 0.3621], ["H", 0.1667, 0.6667, 0.3389], ["H", 0.3333, 0.0, 0.3389], ["H", 0.1667, 0.1667, 0.3389], ["H", 0.3333, 0.5, 0.3389], ["H", 0.5, 0.8333, 0.3389], ["H", 0.5, 0.3333, 0.3389], ["H", 0.6667, 0.6667, 0.3389], ["H", 0.8333, 0.0, 0.3389], ["H", 0.6667, 0.1667, 0.3389], ["H", 0.8333, 0.5, 0.3389], ["H", 0.0, 0.8333, 0.3389], ["H", 0.0, 0.3333, 0.3389], ["Si", 0.9993, 0.4989, 0.9989], ["Si", 0.156, 0.8281, 0.9983], ["Si", 0.9975, 0.0007, 0.0011], ["Si", 0.1708, 0.3372, 0.0023], ["Si", 0.3332, 0.6765, 0.0003], ["Si", 0.3333, 0.1699, 0.0006], ["Si", 0.4997, 0.5017, 0.0019], ["Si", 0.6622, 0.829, 0.0021], ["Si", 0.5012, 0.9956, 0.9993], ["Si", 0.6706, 0.3373, 0.9989], ["Si", 0.8297, 0.6705, 0.9991], ["Si", 0.8339, 0.1583, 0.9997], ["C", 0.1636, 0.6657, 0.0136], ["C", 0.3321, 0.9996, 0.0108], ["C", 0.167, 0.1678, 0.0141], ["C", 0.3346, 0.5064, 0.0138], ["C", 0.4982, 0.8346, 0.0154], ["C", 0.5016, 0.3339, 0.0134], ["C", 0.664, 0.6632, 0.0149], ["C", 0.8318, 0.9973, 0.015], ["C", 0.6683, 0.1667, 0.0113], ["C", 0.8343, 0.5026, 0.0128], ["C", 0.9964, 0.8353, 0.0139], ["C", 0.9992, 0.3306, 0.0125], ["Si", 0.1658, 0.6665, 0.0543], ["Si", 0.3329, 0.9995, 0.0537], ["Si", 0.1666, 0.1663, 0.0551], ["Si", 0.3338, 0.5021, 0.055], ["Si", 0.4992, 0.8335, 0.0553], ["Si", 0.501, 0.3336, 0.0547], ["Si", 0.6664, 0.6657, 0.0552], ["Si", 0.8333, 0.9996, 0.0552], ["Si", 0.667, 0.1666, 0.0539], ["Si", 0.8336, 0.5009, 0.054], ["Si", 0.9991, 0.8333, 0.0545], ["Si", 0.9996, 0.3329, 0.0544], ["C", 0.1667, 0.5, 0.0681], ["C", 0.3333, 0.8333, 0.0681], ["C", 0.1667, 1.0, 0.0681], ["C", 0.3333, 0.3333, 0.0681], ["C", 0.5, 0.6667, 0.0681], ["C", 0.5, 0.1667, 0.0681], ["C", 0.6667, 0.5, 0.0681], ["C", 0.8333, 0.8333, 0.0681], ["C", 0.6667, 1.0, 0.0681], ["C", 0.8333, 0.3333, 0.0681], ["C", 0.0, 0.6667, 0.0681], ["C", 0.0, 0.1667, 0.0681], ["Si", 0.1667, 0.5, 0.1092], ["Si", 0.3333, 0.8333, 0.1092], ["Si", 0.1667, 1.0, 0.1092], ["Si", 0.3333, 0.3333, 0.1092], ["Si", 0.5, 0.6667, 0.1092], ["Si", 0.5, 0.1667, 0.1092], ["Si", 0.6667, 0.5, 0.1092], ["Si", 0.8333, 0.8333, 0.1092], ["Si", 0.6667, 1.0, 0.1092], ["Si", 0.8333, 0.3333, 0.1092], ["Si", 0.0, 0.6667, 0.1092], ["Si", 0.0, 0.1667, 0.1092], ["C", 0.1667, 0.6667, 0.1229], ["C", 0.3333, 0.0, 0.1229], ["C", 0.1667, 0.1667, 0.1229], ["C", 0.3333, 0.5, 0.1229], ["C", 0.5, 0.8333, 0.1229], ["C", 0.5, 0.3333, 0.1229], ["C", 0.6667, 0.6667, 0.1229], ["C", 0.8333, 0.0, 0.1229], ["C", 0.6667, 0.1667, 0.1229], ["C", 0.8333, 0.5, 0.1229], ["C", 0.0, 0.8333, 0.1229], ["C", 0.0, 0.3333, 0.1229], ["Si", 0.1667, 0.6667, 0.1638], ["Si", 0.3333, 0.0, 0.1638], ["Si", 0.1667, 0.1667, 0.1638], ["Si", 0.3333, 0.5, 0.1638], ["Si", 0.5, 0.8333, 0.1638], ["Si", 0.5, 0.3333, 0.1638], ["Si", 0.6667, 0.6667, 0.1638], ["Si", 0.8333, 0.0, 0.1638], ["Si", 0.6667, 0.1667, 0.1638], ["Si", 0.8333, 0.5, 0.1638], ["Si", 0.0, 0.8333, 0.1638], ["Si", 0.0, 0.3333, 0.1638], ["C", 1.0, 0.5, 0.1773], ["C", 0.1667, 0.8333, 0.1773], ["C", 0.0, 0.0, 0.1773], ["C", 0.1667, 0.3333, 0.1773], ["C", 0.3333, 0.6667, 0.1773], ["C", 0.3333, 0.1667, 0.1773], ["C", 0.5, 0.5, 0.1773], ["C", 0.6667, 0.8333, 0.1773], ["C", 0.5, 1.0, 0.1773], ["C", 0.6667, 0.3333, 0.1773], ["C", 0.8333, 0.6667, 0.1773], ["C", 0.8333, 0.1667, 0.1773], ["Si", 1.0, 0.5, 0.2184], ["Si", 0.1667, 0.8333, 0.2184], ["Si", 0.0, 0.0, 0.2184], ["Si", 0.1667, 0.3333, 0.2184], ["Si", 0.3333, 0.6667, 0.2184], ["Si", 0.3333, 0.1667, 0.2184], ["Si", 0.5, 0.5, 0.2184], ["Si", 0.6667, 0.8333, 0.2184], ["Si", 0.5, 1.0, 0.2184], ["Si", 0.6667, 0.3333, 0.2184], ["Si", 0.8333, 0.6667, 0.2184], ["Si", 0.8333, 0.1667, 0.2184], ["C", 0.1667, 0.6667, 0.232], ["C", 0.3333, 0.0, 0.232], ["C", 0.1667, 0.1667, 0.232], ["C", 0.3333, 0.5, 0.232], ["C", 0.5, 0.8333, 0.232], ["C", 0.5, 0.3333, 0.232], ["C", 0.6667, 0.6667, 0.232], ["C", 0.8333, 0.0, 0.232], ["C", 0.6667, 0.1667, 0.232], ["C", 0.8333, 0.5, 0.232], ["C", 0.0, 0.8333, 0.232], ["C", 0.0, 0.3333, 0.232], ["H", 0.1667, 0.6667, 0.2552], ["H", 0.3333, 0.0, 0.2552], ["H", 0.1667, 0.1667, 0.2552], ["H", 0.3333, 0.5, 0.2552], ["H", 0.5, 0.8333, 0.2552], ["H", 0.5, 0.3333, 0.2552], ["H", 0.6667, 0.6667, 0.2552], ["H", 0.8333, 0.0, 0.2552], ["H", 0.6667, 0.1667, 0.2552], ["H", 0.8333, 0.5, 0.2552], ["H", 0.0, 0.8333, 0.2552], ["H", 0.0, 0.3333, 0.2552], ["O", 0.6303, 0.0763, 0.7391], ["O", 0.9979, 0.0208, 0.9648], ["O", 0.9369, 0.5805, 0.7914], ["O", 0.7423, 0.8033, 0.7244], ["P", 0.542, 0.2535, 0.8504], ["O", 0.7397, 0.8968, 0.8103], ["Mg", 0.0055, 0.1732, 0.651], ["Mg", 0.1761, 0.0379, 0.6573], ["O", 0.6122, 0.8543, 0.858], ["O", 0.4524, 0.1155, 0.8688], ["O", 0.7771, 0.27, 0.922], ["O", 0.846, 0.1878, 0.6321], ["O", 0.646, 0.6705, 0.8958], ["O", 0.0738, 0.095, 0.7884], ["Mg", 0.978, 0.5106, 0.752], ["O", 0.2629, 0.5051, 0.8688], ["Mg", 0.3549, 0.8483, 0.6581], ["Mg", 0.8748, 0.3161, 0.8427], ["O", 0.1465, 0.5112, 0.7679], ["O", 0.1201, 0.6629, 0.7226], ["O", 0.4929, 0.2106, 0.8187], ["O", 0.6627, 0.6543, 0.674], ["O", 0.3473, 0.4192, 0.8012], ["Mg", 0.942, 0.9233, 0.8114], ["P", 0.8217, 0.6099, 0.777], ["O", 0.4492, 0.8259, 0.6982], ["O", 0.0162, 0.1976, 0.9242], ["Mg", 0.1003, 0.5486, 0.8083], ["Mg", 0.7772, 0.8721, 0.8829], ["P", 0.7932, 0.1412, 0.7375], ["O", 0.8525, 0.1206, 0.7087], ["O", 0.9933, 0.8381, 0.6875], ["O", 0.1608, 0.3474, 0.6305], ["Mg", 0.9438, 0.9935, 0.7079], ["O", 0.1599, 0.6861, 0.6703], ["O", 0.8178, 0.674, 0.9642], ["Mg", 0.3185, 0.494, 0.7658], ["O", 0.1903, 0.1925, 0.8582], ["O", 0.6686, 0.8027, 0.6301], ["Mg", 0.1675, 0.519, 0.6466], ["P", 0.1666, 0.5751, 0.8756], ["O", 0.8418, 0.1328, 0.9638], ["O", 0.9496, 0.9504, 0.857], ["O", 0.0899, 0.4484, 0.69], ["O", 0.5109, 0.9733, 0.9637], ["O", 0.3229, 0.1644, 0.7712], ["O", 0.9076, 0.5379, 0.6873], ["O", 0.2017, 0.3487, 0.9661], ["Mg", 0.7218, 0.8527, 0.7646], ["O", 0.3247, 0.882, 0.7804], ["O", 0.8242, 0.9402, 0.9236], ["O", 0.0998, 0.5335, 0.9059], ["O", 0.3269, 0.883, 0.9263], ["P", 0.664, 0.9509, 0.8306], ["O", 0.9855, 0.5054, 0.6304], ["Mg", 0.9732, 0.6471, 0.9442], ["O", 0.843, 0.5938, 0.7442], ["P", 0.1181, 0.0266, 0.8585], ["P", 0.0649, 0.5787, 0.6934], ["O", 0.3326, 0.2068, 0.9644], ["O", 0.1744, 0.2681, 0.7485], ["P", 0.3347, 0.3452, 0.9521], ["Mg", 0.9887, 0.3656, 0.9307], ["O", 0.3349, 0.173, 0.6307], ["O", 0.8531, 0.7654, 0.7834], ["O", 0.7984, 0.5133, 0.9194], ["Mg", 0.4766, 0.3533, 0.7935], ["O", 0.8791, 0.3024, 0.7477], ["P", 0.7004, 0.3517, 0.9292], ["O", 0.6604, 0.3393, 0.6292], ["O", 0.4682, 0.7567, 0.7698], ["O", 0.6509, 0.817, 0.9685], ["O", 0.3272, 0.3488, 0.9202], ["O", 0.3067, 0.6894, 0.8149], ["O", 0.7058, 0.335, 0.8548], ["O", 0.0442, 0.532, 0.8532], ["O", 0.5302, 0.529, 0.6288], ["O", 0.808, 0.6681, 0.6296], ["O", 0.4899, 0.0024, 0.6309], ["Mg", 0.17, 0.906, 0.7104], ["O", 0.1249, 0.8067, 0.9648], ["Mg", 0.9951, 0.7118, 0.6531], ["P", 0.918, 0.0707, 0.9428], ["O", 0.3276, 0.0041, 0.6831], ["Mg", 0.4962, 0.1741, 0.6526], ["Mg", 0.2176, 0.3651, 0.8338], ["O", 0.3384, 0.6811, 0.6306], ["Mg", 0.8187, 0.6811, 0.7078], ["O", 0.7516, 0.1055, 0.8397], ["Mg", 0.3164, 0.9241, 0.8865], ["Mg", 0.7968, 0.3246, 0.6558], ["Mg", 0.5536, 0.7159, 0.7033], ["Mg", 0.5295, 0.0436, 0.7023], ["O", 0.1551, 0.9669, 0.831], ["O", 0.6687, 0.3419, 0.9631], ["O", 0.5019, 0.7953, 0.9217], ["O", 0.4948, 0.3636, 0.861], ["Mg", 0.1972, 0.3466, 0.7075], ["O", 0.1084, 0.0073, 0.7392], ["O", 0.4751, 0.4811, 0.9647], ["P", 0.42, 0.8387, 0.9425], ["O", 0.84, 0.0684, 0.7617], ["O", 0.9923, 0.488, 0.9638], ["P", 0.6647, 0.6632, 0.6414], ["P", 0.1706, 0.1315, 0.7615], ["Mg", 0.6542, 0.4964, 0.888], ["Mg", 0.3276, 0.7035, 0.7312], ["O", 0.16, 0.852, 0.6302], ["O", 0.0077, 0.0114, 0.6308], ["Mg", 0.0114, 0.2698, 0.7772], ["O", 0.1119, 0.1612, 0.6846], ["O", 0.03, 0.3371, 0.8174], ["Mg", 0.6886, 0.7247, 0.9381], ["O", 0.174, 0.9933, 0.8865], ["O", 0.3693, 0.5437, 0.723], ["O", 0.5267, 0.9337, 0.8131], ["O", 0.6403, 0.2168, 0.6815], ["O", 0.3374, 0.7052, 0.9645], ["Mg", 0.3199, 0.0349, 0.8028], ["P", 0.3997, 0.8058, 0.7938], ["Mg", 0.3495, 0.2274, 0.8912], ["O", 0.5566, 0.3086, 0.9143], ["O", 0.6695, 0.5013, 0.7865], ["O", 0.2818, 0.7379, 0.8744], ["Mg", 0.4618, 0.6909, 0.8832]]}, "structure_after_r2scan": {"lattice_angstrom": [[9.228, 5.328, 0.0], [-9.228, 5.328, 0.0], [0.0, 0.0, 46.12]], "sites_fractional": [["Si", 0.9961, 0.4996, 0.5941], ["Si", 0.1667, 0.836, 0.5948], ["Si", 0.0005, 1.0, 0.595], ["Si", 0.1653, 0.3331, 0.5946], ["Si", 0.3355, 0.6699, 0.5948], ["Si", 0.332, 0.1658, 0.5956], ["Si", 0.4997, 0.4993, 0.5919], ["Si", 0.6668, 0.832, 0.5929], ["Si", 0.4983, 0.9993, 0.5955], ["Si", 0.6633, 0.3317, 0.5947], ["Si", 0.8308, 0.6659, 0.5909], ["Si", 0.8337, 0.1695, 0.5961], ["C", 0.1662, 0.6674, 0.5812], ["C", 0.3329, 0.0004, 0.5807], ["C", 0.1662, 0.167, 0.581], ["C", 0.3332, 0.5008, 0.5811], ["C", 0.5016, 0.8342, 0.5811], ["C", 0.4978, 0.3325, 0.5807], ["C", 0.6656, 0.6666, 0.5788], ["C", 0.8328, 0.0006, 0.5819], ["C", 0.6662, 0.166, 0.5814], ["C", 0.8306, 0.4994, 0.5803], ["C", 0.9983, 0.8329, 0.5805], ["C", 0.9991, 0.3342, 0.5807], ["Si", 0.1667, 0.6668, 0.5401], ["Si", 0.3333, 0.0001, 0.5401], ["Si", 0.1667, 0.1667, 0.5401], ["Si", 0.3327, 0.4997, 0.5398], ["Si", 0.5003, 0.8338, 0.5399], ["Si", 0.499, 0.3323, 0.5397], ["Si", 0.6664, 0.6667, 0.5385], ["Si", 0.8332, 0.0006, 0.5402], ["Si", 0.6666, 0.1663, 0.5403], ["Si", 0.833, 0.4994, 0.5394], ["Si", 0.0002, 0.8336, 0.5395], ["Si", 0.9996, 0.3333, 0.54], ["C", 0.1667, 0.5, 0.5261], ["C", 0.3333, 0.8333, 0.5261], ["C", 0.1667, 1.0, 0.5261], ["C", 0.3333, 0.3333, 0.5261], ["C", 0.5, 0.6667, 0.5261], ["C", 0.5, 0.1667, 0.5261], ["C", 0.6667, 0.5, 0.5261], ["C", 0.8333, 0.8333, 0.5261], ["C", 0.6667, 1.0, 0.5261], ["C", 0.8333, 0.3333, 0.5261], ["C", 0.0, 0.6667, 0.5261], ["C", 0.0, 0.1667, 0.5261], ["Si", 0.1667, 0.5, 0.485], ["Si", 0.3333, 0.8333, 0.485], ["Si", 0.1667, 1.0, 0.485], ["Si", 0.3333, 0.3333, 0.485], ["Si", 0.5, 0.6667, 0.485], ["Si", 0.5, 0.1667, 0.485], ["Si", 0.6667, 0.5, 0.485], ["Si", 0.8333, 0.8333, 0.485], ["Si", 0.6667, 1.0, 0.485], ["Si", 0.8333, 0.3333, 0.485], ["Si", 0.0, 0.6667, 0.485], ["Si", 0.0, 0.1667, 0.485], ["C", 0.1667, 0.6667, 0.4713], ["C", 0.3333, 0.0, 0.4713], ["C", 0.1667, 0.1667, 0.4713], ["C", 0.3333, 0.5, 0.4713], ["C", 0.5, 0.8333, 0.4713], ["C", 0.5, 0.3333, 0.4713], ["C", 0.6667, 0.6667, 0.4713], ["C", 0.8333, 0.0, 0.4713], ["C", 0.6667, 0.1667, 0.4713], ["C", 0.8333, 0.5, 0.4713], ["C", 0.0, 0.8333, 0.4713], ["C", 0.0, 0.3333, 0.4713], ["Si", 0.1667, 0.6667, 0.4304], ["Si", 0.3333, 0.0, 0.4304], ["Si", 0.1667, 0.1667, 0.4304], ["Si", 0.3333, 0.5, 0.4304], ["Si", 0.5, 0.8333, 0.4304], ["Si", 0.5, 0.3333, 0.4304], ["Si", 0.6667, 0.6667, 0.4304], ["Si", 0.8333, 0.0, 0.4304], ["Si", 0.6667, 0.1667, 0.4304], ["Si", 0.8333, 0.5, 0.4304], ["Si", 0.0, 0.8333, 0.4304], ["Si", 0.0, 0.3333, 0.4304], ["C", 1.0, 0.5, 0.4169], ["C", 0.1667, 0.8333, 0.4169], ["C", 0.0, 0.0, 0.4169], ["C", 0.1667, 0.3333, 0.4169], ["C", 0.3333, 0.6667, 0.4169], ["C", 0.3333, 0.1667, 0.4169], ["C", 0.5, 0.5, 0.4169], ["C", 0.6667, 0.8333, 0.4169], ["C", 0.5, 1.0, 0.4169], ["C", 0.6667, 0.3333, 0.4169], ["C", 0.8333, 0.6667, 0.4169], ["C", 0.8333, 0.1667, 0.4169], ["Si", 1.0, 0.5, 0.3758], ["Si", 0.1667, 0.8333, 0.3758], ["Si", 0.0, 0.0, 0.3758], ["Si", 0.1667, 0.3333, 0.3758], ["Si", 0.3333, 0.6667, 0.3758], ["Si", 0.3333, 0.1667, 0.3758], ["Si", 0.5, 0.5, 0.3758], ["Si", 0.6667, 0.8333, 0.3758], ["Si", 0.5, 1.0, 0.3758], ["Si", 0.6667, 0.3333, 0.3758], ["Si", 0.8333, 0.6667, 0.3758], ["Si", 0.8333, 0.1667, 0.3758], ["C", 0.1667, 0.6667, 0.3621], ["C", 0.3333, 0.0, 0.3621], ["C", 0.1667, 0.1667, 0.3621], ["C", 0.3333, 0.5, 0.3621], ["C", 0.5, 0.8333, 0.3621], ["C", 0.5, 0.3333, 0.3621], ["C", 0.6667, 0.6667, 0.3621], ["C", 0.8333, 0.0, 0.3621], ["C", 0.6667, 0.1667, 0.3621], ["C", 0.8333, 0.5, 0.3621], ["C", 0.0, 0.8333, 0.3621], ["C", 0.0, 0.3333, 0.3621], ["H", 0.1667, 0.6667, 0.3389], ["H", 0.3333, 0.0, 0.3389], ["H", 0.1667, 0.1667, 0.3389], ["H", 0.3333, 0.5, 0.3389], ["H", 0.5, 0.8333, 0.3389], ["H", 0.5, 0.3333, 0.3389], ["H", 0.6667, 0.6667, 0.3389], ["H", 0.8333, 0.0, 0.3389], ["H", 0.6667, 0.1667, 0.3389], ["H", 0.8333, 0.5, 0.3389], ["H", 0.0, 0.8333, 0.3389], ["H", 0.0, 0.3333, 0.3389], ["Si", 0.0013, 0.4991, 0.9984], ["Si", 0.1583, 0.8288, 0.9982], ["Si", 0.9988, 0.0003, 0.0012], ["Si", 0.1717, 0.3357, 0.0017], ["Si", 0.3347, 0.6737, 0.0006], ["Si", 0.3343, 0.1683, 0.0006], ["Si", 0.5001, 0.5003, 0.0015], ["Si", 0.6638, 0.8295, 0.0022], ["Si", 0.501, 0.9935, 0.999], ["Si", 0.6718, 0.3364, 0.9988], ["Si", 0.8298, 0.6701, 0.9989], ["Si", 0.8343, 0.1574, 0.9995], ["C", 0.1653, 0.6655, 0.0134], ["C", 0.3335, 0.9991, 0.0109], ["C", 0.1681, 0.1671, 0.0141], ["C", 0.335, 0.5043, 0.0137], ["C", 0.4991, 0.8336, 0.0154], ["C", 0.503, 0.3332, 0.0132], ["C", 0.6641, 0.6626, 0.0147], ["C", 0.8331, 0.9975, 0.0151], ["C", 0.6684, 0.1655, 0.0109], ["C", 0.8354, 0.5021, 0.0125], ["C", 0.9974, 0.8346, 0.0138], ["C", 0.0003, 0.3302, 0.012], ["Si", 0.166, 0.6664, 0.0542], ["Si", 0.3331, 0.9994, 0.0536], ["Si", 0.1666, 0.1662, 0.055], ["Si", 0.3338, 0.5017, 0.0549], ["Si", 0.4993, 0.8333, 0.0552], ["Si", 0.5013, 0.3336, 0.0546], ["Si", 0.6663, 0.6654, 0.055], ["Si", 0.8334, 0.9995, 0.0552], ["Si", 0.667, 0.1661, 0.0538], ["Si", 0.8339, 0.5009, 0.0539], ["Si", 0.9991, 0.8332, 0.0544], ["Si", 1.0, 0.3327, 0.0541], ["C", 0.1667, 0.5, 0.0681], ["C", 0.3333, 0.8333, 0.0681], ["C", 0.1667, 1.0, 0.0681], ["C", 0.3333, 0.3333, 0.0681], ["C", 0.5, 0.6667, 0.0681], ["C", 0.5, 0.1667, 0.0681], ["C", 0.6667, 0.5, 0.0681], ["C", 0.8333, 0.8333, 0.0681], ["C", 0.6667, 1.0, 0.0681], ["C", 0.8333, 0.3333, 0.0681], ["C", 0.0, 0.6667, 0.0681], ["C", 0.0, 0.1667, 0.0681], ["Si", 0.1667, 0.5, 0.1092], ["Si", 0.3333, 0.8333, 0.1092], ["Si", 0.1667, 1.0, 0.1092], ["Si", 0.3333, 0.3333, 0.1092], ["Si", 0.5, 0.6667, 0.1092], ["Si", 0.5, 0.1667, 0.1092], ["Si", 0.6667, 0.5, 0.1092], ["Si", 0.8333, 0.8333, 0.1092], ["Si", 0.6667, 1.0, 0.1092], ["Si", 0.8333, 0.3333, 0.1092], ["Si", 0.0, 0.6667, 0.1092], ["Si", 0.0, 0.1667, 0.1092], ["C", 0.1667, 0.6667, 0.1229], ["C", 0.3333, 0.0, 0.1229], ["C", 0.1667, 0.1667, 0.1229], ["C", 0.3333, 0.5, 0.1229], ["C", 0.5, 0.8333, 0.1229], ["C", 0.5, 0.3333, 0.1229], ["C", 0.6667, 0.6667, 0.1229], ["C", 0.8333, 0.0, 0.1229], ["C", 0.6667, 0.1667, 0.1229], ["C", 0.8333, 0.5, 0.1229], ["C", 0.0, 0.8333, 0.1229], ["C", 0.0, 0.3333, 0.1229], ["Si", 0.1667, 0.6667, 0.1638], ["Si", 0.3333, 0.0, 0.1638], ["Si", 0.1667, 0.1667, 0.1638], ["Si", 0.3333, 0.5, 0.1638], ["Si", 0.5, 0.8333, 0.1638], ["Si", 0.5, 0.3333, 0.1638], ["Si", 0.6667, 0.6667, 0.1638], ["Si", 0.8333, 0.0, 0.1638], ["Si", 0.6667, 0.1667, 0.1638], ["Si", 0.8333, 0.5, 0.1638], ["Si", 0.0, 0.8333, 0.1638], ["Si", 0.0, 0.3333, 0.1638], ["C", 1.0, 0.5, 0.1773], ["C", 0.1667, 0.8333, 0.1773], ["C", 0.0, 0.0, 0.1773], ["C", 0.1667, 0.3333, 0.1773], ["C", 0.3333, 0.6667, 0.1773], ["C", 0.3333, 0.1667, 0.1773], ["C", 0.5, 0.5, 0.1773], ["C", 0.6667, 0.8333, 0.1773], ["C", 0.5, 1.0, 0.1773], ["C", 0.6667, 0.3333, 0.1773], ["C", 0.8333, 0.6667, 0.1773], ["C", 0.8333, 0.1667, 0.1773], ["Si", 1.0, 0.5, 0.2184], ["Si", 0.1667, 0.8333, 0.2184], ["Si", 0.0, 0.0, 0.2184], ["Si", 0.1667, 0.3333, 0.2184], ["Si", 0.3333, 0.6667, 0.2184], ["Si", 0.3333, 0.1667, 0.2184], ["Si", 0.5, 0.5, 0.2184], ["Si", 0.6667, 0.8333, 0.2184], ["Si", 0.5, 1.0, 0.2184], ["Si", 0.6667, 0.3333, 0.2184], ["Si", 0.8333, 0.6667, 0.2184], ["Si", 0.8333, 0.1667, 0.2184], ["C", 0.1667, 0.6667, 0.232], ["C", 0.3333, 0.0, 0.232], ["C", 0.1667, 0.1667, 0.232], ["C", 0.3333, 0.5, 0.232], ["C", 0.5, 0.8333, 0.232], ["C", 0.5, 0.3333, 0.232], ["C", 0.6667, 0.6667, 0.232], ["C", 0.8333, 0.0, 0.232], ["C", 0.6667, 0.1667, 0.232], ["C", 0.8333, 0.5, 0.232], ["C", 0.0, 0.8333, 0.232], ["C", 0.0, 0.3333, 0.232], ["H", 0.1667, 0.6667, 0.2552], ["H", 0.3333, 0.0, 0.2552], ["H", 0.1667, 0.1667, 0.2552], ["H", 0.3333, 0.5, 0.2552], ["H", 0.5, 0.8333, 0.2552], ["H", 0.5, 0.3333, 0.2552], ["H", 0.6667, 0.6667, 0.2552], ["H", 0.8333, 0.0, 0.2552], ["H", 0.6667, 0.1667, 0.2552], ["H", 0.8333, 0.5, 0.2552], ["H", 0.0, 0.8333, 0.2552], ["H", 0.0, 0.3333, 0.2552], ["O", 0.643, 0.0833, 0.7402], ["O", 0.0013, 0.0222, 0.9649], ["O", 0.9547, 0.5427, 0.7924], ["O", 0.749, 0.7676, 0.7258], ["P", 0.5664, 0.2369, 0.8499], ["O", 0.7557, 0.8519, 0.8125], ["Mg", 0.0075, 0.1629, 0.6503], ["Mg", 0.1729, 0.0187, 0.6559], ["O", 0.6557, 0.8887, 0.8589], ["O", 0.4749, 0.1062, 0.8699], ["O", 0.7871, 0.2722, 0.922], ["O", 0.8485, 0.181, 0.6316], ["O", 0.6613, 0.6771, 0.8944], ["O", 0.073, 0.0666, 0.7875], ["Mg", 0.9993, 0.4794, 0.7527], ["O", 0.2952, 0.5033, 0.867], ["Mg", 0.3604, 0.8358, 0.6582], ["Mg", 0.9121, 0.3231, 0.8393], ["O", 0.1963, 0.541, 0.765], ["O", 0.1185, 0.6447, 0.7219], ["O", 0.5055, 0.1876, 0.8189], ["O", 0.6646, 0.6488, 0.6735], ["O", 0.3726, 0.4031, 0.7987], ["Mg", 0.9631, 0.8893, 0.812], ["P", 0.8407, 0.5753, 0.7783], ["O", 0.4532, 0.8077, 0.7004], ["O", 0.0178, 0.1963, 0.9239], ["Mg", 0.1448, 0.5484, 0.806], ["Mg", 0.8061, 0.8793, 0.8831], ["P", 0.797, 0.1132, 0.7411], ["O", 0.8544, 0.0879, 0.7126], ["O", 0.9957, 0.8164, 0.6872], ["O", 0.1607, 0.3389, 0.6301], ["Mg", 0.9474, 0.9652, 0.7071], ["O", 0.1612, 0.6704, 0.6702], ["O", 0.8176, 0.6747, 0.9639], ["Mg", 0.3168, 0.4526, 0.7634], ["O", 0.2199, 0.1853, 0.8559], ["O", 0.669, 0.7981, 0.6298], ["Mg", 0.1679, 0.5095, 0.6458], ["P", 0.1955, 0.5688, 0.8738], ["O", 0.8427, 0.1311, 0.9636], ["O", 0.975, 0.9449, 0.8568], ["O", 0.087, 0.4295, 0.6899], ["O", 0.5078, 0.9671, 0.9634], ["O", 0.3253, 0.1312, 0.7721], ["O", 0.9067, 0.5201, 0.6865], ["O", 0.2042, 0.3453, 0.9653], ["Mg", 0.7266, 0.8051, 0.7662], ["O", 0.3504, 0.8594, 0.7815], ["O", 0.83, 0.9401, 0.9237], ["O", 0.1234, 0.521, 0.9033], ["O", 0.3255, 0.8626, 0.9256], ["P", 0.7035, 0.9449, 0.8276], ["O", 0.986, 0.5006, 0.6299], ["Mg", 0.9751, 0.6525, 0.9451], ["O", 0.854, 0.5555, 0.7454], ["P", 0.1432, 0.0198, 0.8578], ["P", 0.0645, 0.5614, 0.6931], ["O", 0.3345, 0.2027, 0.9644], ["O", 0.1915, 0.2428, 0.7471], ["P", 0.3366, 0.3397, 0.9516], ["Mg", 0.0006, 0.3706, 0.9302], ["O", 0.3346, 0.1631, 0.6307], ["O", 0.8791, 0.7333, 0.7842], ["O", 0.8087, 0.5148, 0.919], ["Mg", 0.4927, 0.3268, 0.792], ["O", 0.9047, 0.2681, 0.7539], ["P", 0.7109, 0.3535, 0.9294], ["O", 0.6591, 0.33, 0.6294], ["O", 0.5067, 0.7484, 0.769], ["O", 0.6557, 0.8218, 0.9686], ["O", 0.3331, 0.3381, 0.9195], ["O", 0.3547, 0.6768, 0.8156], ["O", 0.7282, 0.2993, 0.8517], ["O", 0.0779, 0.532, 0.8506], ["O", 0.53, 0.5249, 0.6285], ["O", 0.8072, 0.6623, 0.6291], ["O", 0.4888, 0.9914, 0.6304], ["Mg", 0.1749, 0.8808, 0.7091], ["O", 0.1307, 0.812, 0.9646], ["Mg", 0.9928, 0.6909, 0.6518], ["P", 0.9213, 0.0713, 0.943], ["O", 0.3324, 0.988, 0.6825], ["Mg", 0.495, 0.1584, 0.6529], ["Mg", 0.2549, 0.3643, 0.8322], ["O", 0.3378, 0.6728, 0.63], ["Mg", 0.8289, 0.6523, 0.7092], ["O", 0.8182, 0.1043, 0.8268], ["Mg", 0.3348, 0.9157, 0.8863], ["Mg", 0.796, 0.3124, 0.655], ["Mg", 0.5584, 0.695, 0.7052], ["Mg", 0.5386, 0.0275, 0.7032], ["O", 0.1747, 0.9501, 0.831], ["O", 0.6753, 0.3433, 0.9629], ["O", 0.5116, 0.7897, 0.9222], ["O", 0.5308, 0.3566, 0.8597], ["Mg", 0.203, 0.3227, 0.7062], ["O", 0.1136, 0.9801, 0.7389], ["O", 0.4755, 0.4776, 0.9642], ["P", 0.4238, 0.8288, 0.9428], ["O", 0.8137, 0.0177, 0.7649], ["O", 0.9981, 0.4922, 0.9632], ["P", 0.6649, 0.6585, 0.6411], ["P", 0.177, 0.105, 0.761], ["Mg", 0.6612, 0.499, 0.8889], ["Mg", 0.3252, 0.6731, 0.7327], ["O", 0.156, 0.8407, 0.6299], ["O", 0.0062, 0.002, 0.6301], ["Mg", 0.9657, 0.1828, 0.7886], ["O", 0.109, 0.1389, 0.6837], ["O", 0.0717, 0.34, 0.8155], ["Mg", 0.6857, 0.7304, 0.9375], ["O", 0.1967, 0.9889, 0.8863], ["O", 0.3736, 0.5169, 0.7213], ["O", 0.5666, 0.9279, 0.8109], ["O", 0.6436, 0.1958, 0.6807], ["O", 0.3421, 0.6963, 0.9645], ["Mg", 0.3401, 0.0106, 0.8028], ["P", 0.4369, 0.7912, 0.7932], ["Mg", 0.3735, 0.2216, 0.8909], ["O", 0.5675, 0.3101, 0.9143], ["O", 0.6898, 0.4722, 0.789], ["O", 0.3094, 0.7336, 0.8732], ["Mg", 0.4886, 0.7046, 0.8812]]}, "definitions": "The barrier for holes is the channel's valence edge less the insulator's, and that for electrons is the insulator's conduction edge less the channel's. By our own rule, the glass's valence edge passes over one filled level for every 20 anions, which in oxides usually puts it 0.2 to 0.7 eV under the highest, and with nitrogen can put it further. Its conduction edge passes over up to as many empty levels that are spread over fewer than ten atoms.", "run_times": ["r²SCAN and HSE06 on the channel's crystal (8 atoms): 8 s on 16 vCPUs (Intel Xeon).", "melt, quench and vibrations of the glass with PET-MAD, 6 runs (115 atoms): 2,301 to 2,423 s each on 4 vCPUs (AMD EPYC).", "r²SCAN relaxation of the glass in the DFT code, 6 runs (115 atoms): 158 to 1,501 s each on 16 vCPUs (Intel Xeon).", "levels of the glass in the DFT code, once with HSE06 and twice with dielectric-dependent PBE0, 6 runs (115 atoms): 297 to 558 s each on 16 vCPUs (Intel Xeon).", "melt and quench of the insulator on the channel with PET-MAD, 10 runs (293 atoms): 1,049 to 2,236 s each on 16 vCPUs (AMD EPYC).", "r²SCAN relaxation of the stack in the DFT code, 10 runs (389 atoms): 240 to 535 s each on 16 vCPUs (Intel Xeon)."]}